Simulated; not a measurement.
{"formula": "Ca2MgIr2", "space_group": "Immm", "property": "optical response and colour of a metal", "method": {"name": "r²SCAN", "program": "dft", "known_error": "In our tests on 21 metals, its reflectance near 633 nm missed the measured one by 4 percentage points in the median, but by 19 to 28 in copper, TiN and AuAl₂, and in an earlier test by 38 in VN."}, "notes": ["The spectrum is that of independent particles, without local fields or spin–orbit coupling. The free electrons' damping isn't calculated, but taken as 0.1 eV. The transitions between bands are smeared by 0.1 eV, and their lifetimes, which would smooth peaks and dips, are left out.", "A reflectance is a flat surface's at normal incidence, and the colour is that of its mirror reflection in daylight. They and ε are means over polarisations. The film is free-standing and has that mean ε, and the sunlight is AM1.5G. The sphere is far smaller than the wavelength, and a value for a range is a mean over photon energy. The dip is the lowest clear local minimum from 390 to 750 nm, and its place is only rough.", "These are the figures of the magnetic order that is given, and can change much with that order. The plasma energy and colour can be far off if the moments are false.", "The lowest plasmon is taken as the first energy at which ε₁ rises through zero with an ε₂ under 2, or under 5 if that zero is sharp. The strongest peak of energy loss can lie far higher."], "caution": "The crystal's structure or ground state is in some doubt; see the notes after the results.", "values": {"unscreened_plasma_energy_of_free_electrons_eV": 4.17, "least_unscreened_plasma_energy_over_polarisations_eV": 2.8, "polarisation_of_plasmon_and_onset": "along b", "lowest_plasmon_eV": 7.29, "interband_onset_eV": null, "reflectance_percent": {"450 nm": 43, "550 nm": 48, "633 nm": 50, "650 nm": 51}, "permittivity_at_633_nm": {"ε1": 0.86, "ε2": 13}, "dip_in_reflectance": {"wavelength_nm": 400, "reflectance_percent": 38}, "interband_ε2": {"0.5 eV": 28, "0.75 eV": 18, "1 eV": 13, "1.25 eV": 13, "1.5 eV": 15, "2 eV": 13, "3 eV": 9.0, "5 eV": 4.9}, "colour_CIELAB": {"L*": 75, "a*": 1, "b*": 5, "C*": 5}, "sunlight_absorbed_by_an_opaque_piece_percent": 49, "daylight_through_a_10_nm_film_percent": 34, "width_of_hyperbolic_range_eV": 0.0, "absorption_of_a_small_sphere_in_water_um2_per_um3": {"400 to 700 nm": 19, "700 to 1350 nm": 6.1}, "mean_interband_ε2_from_800_to_2500_nm": 16}, "structure": {"cell": {"a": 4.367, "b": 5.547, "c": 8.852}, "sites": [["Ca", "4i", 0, 0, 0.3001], ["Mg", "2b", 0, 0.5, 0.5], ["Ir", "4g", 0, 0.2728, 0]], "relaxed_in": "r²SCAN", "starting_structure": "a calculated one, made by putting other elements into a structure from the Materials Project or the Crystallography Open Database and relaxing it with the learned potential PET-OMat"}, "ground_state": {"method": "r²SCAN", "program": "dft", "energy_above_hull_meV_per_atom": 15, "magnetic_order": "ferromagnetic", "kind_of_order_is_decided_in_this_method": false}, "notes_on_the_results": {"notes": ["The free electrons' plasma energy is 4.17 eV (3.5 along a, 5.7 along b and 2.8 along c). The plasmon is given for light polarised along b, where the crystal conducts best. With the transitions between bands, the lowest plasmon lies at 7.29 eV, where that polarisation's ε₁ rises through zero and ε₂, with the free electrons' part, is 1.9. By axis, the lowest plasmons are: none under 8 eV (a zero at 0.99 eV is too damped) along a, 7.29 eV along b and none under 8 eV (a zero at 0.72 eV is too damped) along c.", "Up to 8 eV, the mean ε₂ of the transitions between bands has local peaks of 16 at 1.6 eV and 12 at 3.8 eV. For light polarised along b, the ε₂ of the transitions between bands is already over 1 at 0.3 eV, the lowest energy that is looked at, so no onset is given. A clear window, in which it stays under 1 just above the plasmon, is looked for only where the plasmon lies under 5 eV.", "At 633 nm, by axis, ε is 5.3 + 18i along a, −9.6 + 10i along b and 6.9 + 11i along c. Depending on the polarisation, it reflects 48% along a, 67% along b and 37% along c, a contrast of 30 points.", "The absorption of a small sphere of it in water has no strong, clear peak between 0.5 and 5 eV, but rises to 107 μm² per μm³ by 5 eV. The sphere's plasmon needs ε₁ near −3.5 and a small ε₂.", "From 0.72 eV to 4.19 eV, ε₁ is negative for one polarisation and positive for another, and that is the widest of several such stretches. But to count as hyperbolic it has to be larger in size than ε₂ in both, and no such range is 0.05 eV wide. Within that stretch it comes nearest at 1.28 eV, where ε is 8.6 + 12i along a, −16 + 19i along b and 8.5 + 10i along c.", "The remaining notes are on the crystal's structure and ground state.", "The magnetic order is undecided, since the lowest states are too close to rank with confidence. DFT often gives a metal weak moments that the real one lacks, so this one's may not be real.", "The moments vanish in a run with spin–orbit coupling, so the magnetic order that is given may exist only without it."]}, "run_times": {"this_property": ["r²SCAN single point with independent-particle optics (5 atoms, 960 k-points, 52 empty bands, k·p interpolation between the k-points, spin-polarised): 78 min on 4 vCPUs (AMD EPYC)."]}}